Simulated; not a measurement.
{"formula": "MgPd2ZnGa", "space_group": "P2_1/m", "property": "relaxed structure and formation energy", "method": {"name": "r²SCAN", "program": "dft", "known_error": "On alloys and other crystals with few anions or none in our tests, it missed measured formation enthalpies by 0.05 eV per atom and volumes by 1.5% on average. Its competing phases and elements may have used any of our builds. Put on one zero, their energies agreed within 0.13 meV per atom in nine of ten, but about one magnetic run in fifty ended in another state."}, "notes": ["A learned potential took the relaxation's first steps, and DFT finished it. No distortion of lower symmetry was looked for, except any that an order of spins or orbitals brings, so the crystal may be unstable against one.", "The hull is built from a list of measured and predicted phases of these elements, in the same method. Most of those were relaxed by a learned potential and then loosely by DFT, which in a few left the potential's cell as it was.", "In our tests the cohesive energies of 22 transition metals missed by 0.4 eV per atom on average, and a compound carries its elements' errors in proportion.", "The states at the Fermi level are averaged over about 0.1 eV.", "A label such as Pd1 counts that element's sites, in the structure's order.", "Our list of phases has no other structure of this formula, so none was compared."], "structure": {"cell": {"a": 5.832, "b": 4.055, "c": 6.382, "beta": 96.19}, "sites": [["Mg", "2e", 0.2476, 0.25, 0.2393], ["Pd", "2e", 0.0375, 0.25, 0.822], ["Pd", "2e", 0.4711, 0.25, 0.6639], ["Zn", "2e", 0.6724, 0.25, 0.0503], ["Ga", "2e", 0.8152, 0.25, 0.4405]], "relaxed_in": "r²SCAN", "before_relaxation": {"source": "a calculated one from the Alexandria database", "space_group": "P2_1/m", "cell": {"a": 5.837, "b": 4.104, "c": 6.518, "beta": 96.57}, "sites": [["Mg", "2e", 0.2475, 0.25, 0.2386], ["Pd", "2e", 0.0369, 0.25, 0.8208], ["Pd", "2e", 0.4717, 0.25, 0.6635], ["Zn", "2e", 0.6735, 0.25, 0.0492], ["Ga", "2e", 0.8155, 0.25, 0.4403]]}}, "values": {"formation_energy_eV_per_atom": -0.558, "energy_above_hull_meV_per_atom": 40, "cohesive_energy_eV_per_atom": 3.4, "band_gap_eV": 0.0, "states_at_fermi_level_per_eV_per_atom": 0.25, "unenhanced_sommerfeld_coefficient_mJ_per_K2_per_mol_of_atoms": 0.6, "density_g_per_cm3": 8.24, "volume_Å3_per_atom": 15.0, "magnetic_order": "none", "dimensions_of_bonding": 3, "is_polar": false, "nearest_neighbours_Å": {"Zn–Ga": 2.54, "Pd–Ga": 2.58, "Mg–Pd": 2.62}, "neighbours": {"Mg": "6 Pd at 2.62 to 2.88 Å, 3 Zn (2 at 2.82 and 1 at 2.87 Å) and 3 Ga (2 at 2.93 and 1 at 2.95 Å) [cuboctahedron]", "Pd1": "3 Mg (2 at 2.62 and 1 at 2.81 Å), 3 Ga (1 at 2.63 and 2 at 2.82 Å), 3 Zn at 2.71 Å and 3 Pd (1 at 2.82 and 2 at 3.11 Å)", "Pd2": "3 Ga (1 at 2.58 and 2 at 2.67 Å), 3 Zn (1 at 2.61 and 2 at 2.91 Å), 3 Mg (2 at 2.64 and 1 at 2.88 Å) and 3 Pd (1 at 2.82 and 2 at 2.96 Å)", "Zn": "1 Ga at 2.54 Å, 6 Pd (1 at 2.61, 3 at 2.71 and 2 at 2.91 Å), 3 Mg (2 at 2.82 and 1 at 2.87 Å) and 2 Zn at 2.88 Å [cuboctahedron]", "Ga": "1 Zn at 2.54 Å, 6 Pd at 2.58 to 2.82 Å, 3 Mg (2 at 2.93 and 1 at 2.95 Å) and 2 Ga at 3.00 Å"}, "lowest_mixture_of_other_formulas": [{"formula": "MgPd2Ga", "space_group": "Fm-3m", "share_of_atoms": 0.533, "formation_energy_eV_per_atom": -0.71, "structure_is_from": "the Materials Project"}, {"formula": "Mg2PdZn3", "space_group": "R-3m", "share_of_atoms": 0.2, "formation_energy_eV_per_atom": -0.409, "structure_is_from": "Alexandria"}, {"formula": "PdGa", "space_group": "P2_13", "share_of_atoms": 0.133, "formation_energy_eV_per_atom": -0.656, "structure_is_from": "the Materials Project"}, {"formula": "PdZn3", "space_group": "I4/mmm", "share_of_atoms": 0.133, "formation_energy_eV_per_atom": -0.376, "structure_is_from": "the Materials Project"}], "energy_above_that_mixture_meV_per_atom": 40}, "notes_on_the_results": {"notes": ["The formation energy is relative to hcp Mg, fcc Pd (ferromagnetic in r²SCAN, unlike the real metal; the moments lower that metal by about 10 meV per Pd atom), hcp Zn and α-Ga.", "No lower state came from starting with parallel spins."]}, "run_times": {"relaxation_and_ground_state": ["The learned potential PET-MAD, first guess at the structure, which DFT may not use (10 atoms): 13 s on 4 vCPUs (AMD EPYC).", "r²SCAN single point, 2 runs (10 atoms): 14 s (216 k-points, light settings) and 16 s (72 k-points, spin-polarised) on 4 vCPUs (AMD EPYC).", "r²SCAN single point, 3 runs (10 atoms): from 8 s (216 k-points, spin-polarised, light settings) to 10 s (576 k-points) on 16 vCPUs (AMD EPYC), summing to 27 s.", "r²SCAN relaxation, 2 runs (10 atoms): 10 s (252 k-points, 5 steps) and 26 s (576 k-points, 6 steps) on 16 vCPUs (AMD EPYC).", "r²SCAN single point with band energies (10 atoms, 280 k-points, bands at 411 k-points): 13 s on 16 vCPUs (AMD EPYC).", "Together these used 23 vCPU-minutes."]}}